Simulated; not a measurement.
{"formula": "LaH2", "space_group": "Fm-3m", "property": "a structure, formation energy and energy above competing phases from up to four learned potentials", "method": {"name": "a look by learned potentials, starting from the crystal as relaxed in r²SCAN", "program": "UPET 0.3.1; MACE 0.3.16; ASE 3.30", "run_in": "the learned potential PET-MAD", "as_run": ["Learned potentials relaxed the crystal again, with its symmetry kept, so the structure and all values here come from their relaxations and not from DFT's. They give no moments and no gap. This is PET-MAD's structure."], "in_general": "Up to four learned potentials, and not DFT, relax the crystal, its elements and its likeliest competing phases: PET-MAD 1.6 and PET-OMATPES, which learned r²SCAN, and PET-OMat and MACE-MPA-0, which learned PBE. The first that suits it gives the values. None has dispersion or tells magnetic orders apart. For nine in ten dense, nonmagnetic crystals, volume was within 1% of r²SCAN's, and energy above competing phases within 25 meV per atom. ASE relaxes each structure, and our own scripts compare their energies. A gas is taken as a solid, with a fixed correction to r²SCAN's gas in the potentials that learned that functional."}, "notes": ["potential | learned from | space group | volume (Å³ per atom) | formation energy (eV per atom) | height above the lowest mixture (meV per atom)", "Fixed settings of the potentials' relaxations of a crystal and its competing phases, unless a run says otherwise: BFGS moves the atoms and the cell together, in steps of up to 0.15 Å, until the forces are under 0.003 eV/Å or ten energies in a row lie within 0.04 meV per atom. It stops after 300 steps, or fewer in a cell of over 20 atoms, and has then settled only if its energy moved by under 2 meV per atom in the last fifth of those steps."], "structure": {"cell": {"a": 5.666}, "sites": [["La", "4a", 0, 0, 0], ["H", "8c", 0.25, 0.25, 0.25]], "relaxed_in": "r²SCAN", "starting_structure": "a measured one from the Crystallography Open Database"}, "values": {"volume_in_a_learned_potential_at_its_own_relaxed_structure_in_Å³_per_atom": 15.22, "formation_energy_in_a_learned_potential_at_its_own_relaxed_structures_in_eV_per_atom": -0.744, "energy_above_competing_phases_in_a_learned_potential_at_its_own_relaxed_structures_in_meV_per_atom": -18}, "notes_on_the_results": {"notes": ["Learned potentials relaxed the crystal again, with its symmetry kept, so the structure and all values here come from their relaxations and not from DFT's. They give no moments and no gap. This is PET-MAD's structure.", "Relaxed LaH₂: space group Fm-3m, 3 atoms in the primitive cell, 15.22 Å³ per atom, 5.13 g/cm³", "{\"group\": \"Fm-3m\", \"cell\": {\"a\": 5.673}, \"sites\": [[\"La\", \"4a\", 0, 0, 0], [\"H\", \"8c\", 0.25, 0.25, 0.25]]}", "Neighbours: La has 8 H at 2.46 Å and 12 La at 4.01 Å [LaH₈ cube]. H has 4 La at 2.46 Å.", "PET-MAD | r²SCAN | Fm-3m | 15.22 | −0.744 | −18", "PET-OMATPES | r²SCAN | Fm-3m | 15.17 | −0.747 | −18", "PET-OMat | PBE | Fm-3m | 15.05 | −0.630 | −17", "MACE-MPA-0 | PBE | Fm-3m | 14.77 | −0.628 | −17", "Each potential's energies are on its own scale. It relaxed the elements too, and the listed phases that were likeliest to compete: 7 compounds of other formulas. In PET-MAD the energy above these competing phases is −18 meV per atom, which is the height above the mixture.", "In PET-MAD, PET-OMATPES and PET-OMat, the lowest mixture is 98.4% La₁₀H₂₁ (structure by analogy, space group P-1) and 1.6% elemental La (space group P6_3/mmc), by atoms. In MACE-MPA-0, it is 98% La₁₀H₂₁ (structure by analogy, space group P-1) and 2% La₄H (from Alexandria, space group Pm-3m), by atoms.", "Relaxing the crystal took 2 steps in PET-MAD, 2 steps in PET-OMATPES (from PET-MAD's result), 2 steps in PET-OMat and 2 steps in MACE-MPA-0."]}, "run_times": {"this_calculation": ["The learned potentials MACE-MPA-0, PET-MAD, PET-OMat and PET-OMATPES, relaxation in each, 12 runs: from 15 s (3 atoms) to 41 s (4 atoms) on 4 vCPUs (AMD EPYC), summing to 5.5 min."]}}